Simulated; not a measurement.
{"formula": "C26H30O10", "space_group": "P-1", "property": "refractive index and optical absorption", "method": {"name": "r²SCAN+rVV10 by independent particles, moved to HSE06's gap, without excitons, local fields, phonons or spin–orbit coupling", "program": "dft", "known_error": "In our tests on three crystals of molecules or rare-gas atoms the refractive index was 6 to 9% too high, partly because their relaxed cells are denser than the measured ones."}, "notes": ["Local fields, which are strong in a molecule or a molecular ion, would lower the index most along its bonds, and can halve the birefringence, though they hardly changed a carbonate's.", "The onsets rest on HSE06's gap, which is too narrow in such crystals, and leave out excitons, which lower a real edge and so take back much of that error, or reverse it. In our two tests, that gap lay 0.3 and 0.4 eV above the measured edge of absorption.", "Coordinates of k are in the reciprocal axes of the conventional cell.", "The remaining notes are on the crystal's structure and ground state.", "In a crystal of molecules, the gap in r²SCAN+rVV10 was typically 35 to 45% narrower than by G₀W₀ in our tests."], "values": {"refractive_index_at_long_wavelengths": 1.75, "electronic_permittivity": 3.07, "refractive_index_at_589_nm": 1.82, "refractive_index_at_589_nm_by_polarisation": {"at 42° from a": 1.56, "at 30° from c": 1.8, "at 28° from b": 2.07}, "birefringence_at_long_wavelengths": 0.383, "birefringence_at_589_nm": 0.506, "abbe_number": 12, "onset_of_direct_absorption_at_1_per_μm_eV": 3.26, "onset_above_band_gap_eV": 0.1, "onset_of_direct_absorption_at_10_per_μm_eV": 3.45, "direct_absorption_at_589_nm_per_μm": 0, "efficiency_of_an_ideal_solar_cell_0.5_μm_thick_by_direct_absorption_percent": 2.4}, "structure": {"cell": {"a": 8.223, "b": 8.408, "c": 8.956, "alpha": 80.44, "beta": 74.87, "gamma": 71.54}, "sites": [["C", "2i", 0.0119, 0.0819, 0.4526], ["C", "2i", 0.064, 0.8892, 0.6927], ["C", "2i", 0.0956, 0.5771, 0.7238], ["C", "2i", 0.1128, 0.7194, 0.7719], ["C", "2i", 0.1527, 0.4193, 0.8014], ["C", "2i", 0.1859, 0.7017, 0.9015], ["C", "2i", 0.2069, 0.0681, 0.3973], ["C", "2i", 0.227, 0.4018, 0.9284], ["C", "2i", 0.2423, 0.5463, 0.9799], ["C", "2i", 0.2821, 0.1054, 0.9598], ["C", "2i", 0.3243, 0.6642, 0.1589], ["C", "2i", 0.4255, 0.2071, 0.3659], ["C", "2i", 0.4497, 0.3338, 0.4522], ["H", "2i", 0.052, 0.8134, 0.4757], ["H", "2i", 0.0368, 0.5871, 0.6264], ["H", "2i", 0.1392, 0.3098, 0.7625], ["H", "2i", 0.1478, 0.111, 0.9598], ["H", "2i", 0.1962, 0.814, 0.9374], ["H", "2i", 0.1942, 0.7527, 0.1938], ["H", "2i", 0.3328, 0.0049, 0.0436], ["H", "2i", 0.3654, 0.0857, 0.8434], ["H", "2i", 0.3425, 0.45, 0.4514], ["H", "2i", 0.3849, 0.6202, 0.2579], ["H", "2i", 0.4081, 0.7255, 0.0684], ["H", "2i", 0.4392, 0.2446, 0.2417], ["H", "2i", 0.4268, 0.6374, 0.6034], ["H", "2i", 0.4529, 0.286, 0.5724], ["H", "2i", 0.5149, 0.0816, 0.3832], ["O", "2i", 0.0818, 0.0103, 0.7395], ["O", "2i", 0.2449, 0.1999, 0.4272], ["O", "2i", 0.2872, 0.2559, 1.0108], ["O", "2i", 0.313, 0.9502, 0.3312], ["O", "2i", 0.3117, 0.5183, 0.1059]], "relaxed_in": "r²SCAN+rVV10", "starting_structure": "a measured one from the Crystallography Open Database"}, "ground_state": {"method": "r²SCAN+rVV10", "program": "dft", "energy_above_hull_meV_per_atom": 216, "magnetic_order": "none"}, "notes_on_the_results": {"notes": ["Every transition is moved up by 0.78 eV, which makes the least direct gap 3.18 eV, as in HSE06. That is also its band gap, to within 0.02 eV.", "The transition across r²SCAN+rVV10's least direct gap, at the zone-boundary point k = (0.5, 0.5, 0.5), is forbidden or nearly so: its Kane energy 2|p|²/m is under 0.01 eV. The first transition at that point whose mean Kane energy is 1 eV or more lies 2.22 eV higher.", "Some polarisation reaches 1 per μm at 3.22 eV, and at 4.96 eV all of them do, a spread of 1.74 eV. The first polarisation lies at 31° from b and the last at 39° from b, 34° apart. In between, the strongest absorption falls back to 0.01 per μm, at 4.85 eV.", "Up to 10 eV, the mean ε₂, smoothed by 0.1 eV, has 6 peaks, of which the lowest in energy and the most prominent are 3.5 at 3.6 eV, 1.8 at 4.3 eV, 1.7 at 5.5 eV and 2.0 at 6.3 eV.", "Sunlight (AM1.5G) offers 1.2 mA/cm² above the band gap of 3.17 eV, of which a film 500 nm thick on a mirror, with no reflection at its front, absorbs 0.9. With only the radiative loss of a perfect absorber with that gap, a film's efficiency would be 2.4%.", "The remaining notes are on the crystal's structure and ground state.", "Its volume ends 9% smaller than in the measured structure from which it began. The calculation leaves out thermal and zero-point expansion."]}, "run_times": {"this_property": ["HSE06 single point with band energies (66 atoms, 3×3×3 k-mesh, bands at 7 k-points): 51 s on 32 vCPUs (Intel Xeon).", "r²SCAN+rVV10 single point with independent-particle optics (66 atoms, 36 k-points, 243 bands, k·p interpolation between the k-points): 46 s on 16 vCPUs (Intel Xeon).", "r²SCAN+rVV10 single point with independent-particle optics (66 atoms, 36 k-points, 1 k-point for the optics, 83 empty bands): 54 s on 16 vCPUs (Intel Xeon).", "Together these used 54 vCPU-minutes."]}}